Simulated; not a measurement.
{"formula": "RbMn4(PO4)3", "space_group": "Pnnm", "property": "magnetic ordering temperature, exchange couplings and magnons", "method": {"name": "r²SCAN+U (U = 1.7 eV on Mn) fit to collinear orders' energies, with a classical Monte Carlo", "program": "The DFT code and UppASD 6.0.2", "known_error": "On oxides and fluorides with a U it was mostly too low, and came within a quarter of the measured ordering temperature for 7 of 9 in our first test but only 1 of 11 in a second, where it gave 0.1 to 2 times the measured one, and it was far too high for a ferromagnetic iodide."}, "notes": ["These values belong to the calculated collinear order, which may well not be the real one, and another order would have others.", "The couplings are from the energies of collinear orders, with the relaxed crystal held. 22 runs were made, in cells of up to 160 atoms. The k-meshes have 8 to 12 points.", "The Curie–Weiss temperature is much rougher than an ordering temperature, and can have the wrong sign where couplings compete.", "A coupling's neighbours are the number of such pairs that an atom of its first site has, on average.", "With the same couplings, quantum spins S would have mean-field and Curie–Weiss temperatures (S + 1)/S times as large as these classical ones.", "With a U the couplings and magnons may still be too strong. Classical spins order too low, which can hide that in the temperature.", "An element's sites are numbered as they come in the structure.", "The remaining notes are on the crystal's structure and ground state.", "In our tests on oxides of divalent Mn or Ni, the gap in r²SCAN with a U was mostly too narrow, by up to 1.8 eV.", "r²SCAN+U can choose the wrong magnetic order, or give one to a crystal that really has none."], "caution": "Some of these results are doubtful; see the notes after them.", "structure": {"cell": {"a": 9.894, "b": 16.809, "c": 6.453}, "sites": [["Rb", "4g", 0.2036, 0.0329, 0], ["Mn", "4g", 0.0436, 0.5952, 0], ["Mn", "4g", 0.4774, 0.6405, 0], ["Mn", "8h", 0.2512, 0.2965, 0.2524], ["P", "4g", 0.0423, 0.2184, 0], ["P", "4g", 0.2869, 0.4624, 0], ["P", "4g", 0.4576, 0.1684, 0], ["O", "4g", 0.1134, 0.7737, 0], ["O", "4g", 0.1048, 0.3045, 0], ["O", "4g", 0.1328, 0.4768, 0], ["O", "4g", 0.3542, 0.5437, 0], ["O", "4g", 0.3869, 0.2532, 0], ["O", "4g", 0.387, 0.8163, 0], ["O", "8h", 0.0853, 0.6244, 0.3053], ["O", "8h", 0.0945, 0.1788, 0.1977], ["O", "8h", 0.1684, 0.912, 0.3103]], "relaxed_in": "r²SCAN+U (U = 1.7 eV on Mn)", "starting_structure": "a measured one from the Crystallography Open Database"}, "values": {"neel_temperature_K": null, "mean_field_temperature_K": null, "curie_weiss_temperature_K": -30, "model_keeps_the_order": null, "magnon_bandwidth_meV": null, "mean_spins_with_what_they_induce_μB": {"Mn1": 5.0, "Mn2": 5.0, "Mn3": 5.0}, "chief_couplings": [{"pair": "Mn3–Mn3", "distance_Å": 3.2, "neighbours": 1, "spins": "parallel", "J_meV": -1.29}, {"pair": "Mn3–Mn3", "distance_Å": 3.26, "neighbours": 1, "spins": "parallel", "J_meV": -1.46}, {"pair": "Mn3–Mn3", "distance_Å": 5.19, "neighbours": 2, "spins": "opposed", "J_meV": -1.1}, {"pair": "Mn2–Mn3", "distance_Å": 3.31, "neighbours": 2, "spins": "opposed", "J_meV": -0.97}, {"pair": "Mn1–Mn3", "distance_Å": 3.81, "neighbours": 2, "spins": "opposed", "J_meV": -2.7}, {"pair": "Mn1–Mn3", "distance_Å": 5.92, "neighbours": 2, "spins": "opposed", "J_meV": -0.45}, {"pair": "Mn1–Mn2", "distance_Å": 5.53, "neighbours": 2, "spins": "opposed", "J_meV": -1.16}]}, "ground_state": {"method": "r²SCAN+U", "program": "dft", "energy_above_hull_meV_per_atom": 0, "magnetic_order": "antiferromagnetic"}, "notes_on_the_results": {"notes": ["They are fitted to E = −Σ J e·e over pairs of unit vectors, so a positive J favours parallel spins. There are 16 couplings, out to 6.0 Å, which take in those of longer bonds. Of the couplings, 9 are too small to tell from none, and taken as none. The fit misses the energies by 0.26 meV per spin, where those energies span 6.5 meV per spin. So large a misfit could hide weak couplings that matter, so the results are rough.", "All of one atom's couplings add up to: Mn1 +8.62, Mn2 +4.27, Mn3 +3.56 meV. In such a sum each counts as positive where it favours this order. In the model, parallel spins lie 6.4 meV per spin above this order, with the structure held.", "Cooled in UppASD, the model ends in a spiral or canted state, 0.09 meV per spin below this order. That gain is 3.4% of the cooled state's energy. In that state the Mn3–Mn3 pairs at 3.26 Å that are parallel in this order have a mean cosine of +0.12, and the Mn1–Mn3 pairs at 3.81 Å that are opposed in this order have a mean cosine of −0.75. The gain is under twice what the fit misses its own energies by, so it doesn't show which state is really lower.", "In a classical Monte Carlo (UppASD) the cooled state orders at 7.4 K, against 21 K in mean field. Since that state isn't the collinear order that was calculated, neither of its temperatures is given as a value. In one direction its order has next to no stiffness, since its layers or chains are hardly coupled or since couplings cancel, and a lone layer or chain of such spins never quite orders. So the Monte Carlo's figure is only an estimate: the temperature at which the order spreads across the finite sample that was simulated, or across one of its layers. Whether and where the real crystal orders would depend on its anisotropy and on quantum fluctuations, which are left out."]}, "run_times": {"this_property": ["r²SCAN+U single point, 22 runs (spin-polarised): from 16 s (80 atoms, 12 k-points) to 3.1 min (160 atoms, 8 k-points) on 16 vCPUs, summing to 26 min.", "UppASD, classical Heisenberg Monte Carlo temperature scan with the model's ground state (16 spins and 48 couplings per cell, supercells of some thousands of spins): 53 s on 16 vCPUs (Intel Xeon).", "Together these used 7.2 vCPU-hours."]}}